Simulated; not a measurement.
{"formula": "Sr6Sc2Al4O15", "space_group": "C2", "property": "band gap under pressure", "method": {"name": "r²SCAN, from cells of slightly less and more volume with the shape and atoms relaxed, at 0 K", "program": "dft", "known_error": "In our tests of r²SCAN on nine mostly stiff crystals without moments, the gap's dE/d ln V was on average 1.0 eV from the measured one and its dE/dP 7 meV per GPa, though a soft crystal's error per GPa can be many times that."}, "notes": ["The remaining notes are on the crystal's structure and ground state.", "The gap in r²SCAN is typically 20 to 30% too narrow, by our tests."], "values": {"gap_slope_with_pressure_meV_per_GPa": 36.1, "gap_slope_with_log_volume_eV": -4.19, "least_direct_gap_slope_with_log_volume_eV": -4.43, "hydrostatic_bulk_modulus_GPa": 116}, "structure": {"cell": {"a": 17.215, "b": 5.626, "c": 7.559, "beta": 91.33}, "sites": [["Sr", "2a", 0, 0, 0], ["Sr", "2b", 0, 0.9401, 0.5], ["Sr", "4c", 0.1621, 0.5464, 0.9722], ["Sr", "4c", 0.1736, 0.5268, 0.4983], ["Sc", "4c", 0.1583, 0.0263, 0.2489], ["Al", "4c", 0.0153, 0.5007, 0.2283], ["Al", "4c", 0.1923, 0.0352, 0.7552], ["O", "2a", 0, 0.4846, 0], ["O", "4c", 0.0549, 0.2225, 0.2779], ["O", "4c", 0.0707, 0.6064, 0.6894], ["O", "4c", 0.0874, 0.7222, 0.2537], ["O", "4c", 0.1401, 0.03, 0.9535], ["O", "4c", 0.1616, 0.0296, 0.5303], ["O", "4c", 0.2383, 0.3012, 0.2278], ["O", "4c", 0.2472, 0.3006, 0.7664]], "relaxed_in": "r²SCAN", "starting_structure": "a guess, made by putting other elements into another crystal's structure, and relaxing or resizing it with learned potentials"}, "ground_state": {"method": "r²SCAN", "program": "dft", "energy_above_hull_meV_per_atom": 0, "band_gap_eV": 4.81, "magnetic_order": "none"}, "notes_on_the_results": {"notes": ["With 2% less and more volume (steps of 0.02 in ln V), and the shape and atoms relaxed, the pressure changes by +2.42 and −2.23 GPa, which is a bulk modulus of 116 GPa. Each 1% of volume changes a by 0.35%, b by 0.34% and c by 0.31%, and the angles too.", "The r²SCAN gap changes by +82 meV when squeezed and by −86 meV when stretched, so dE/d ln V is −4.19 eV and dE/dP is 36.1 meV per GPa.", "The least direct gap changes by +88 meV when squeezed and by −89 meV when stretched, so its dE/d ln V is −4.43 eV and its dE/dP is 38.1 meV per GPa."]}, "run_times": {"this_property": ["r²SCAN relaxation in a fixed cell, 7 runs (27 atoms, 120 k-points): from 35 s (3 steps) to 56 s (4 steps) on 16 vCPUs, summing to 5.2 min.", "r²SCAN single point with band energies, 3 runs (27 atoms, 24 k-points): from 9 s (bands at 20 k-points) to 27 s (bands at 42 k-points) on 16 vCPUs, summing to 50 s.", "Together these used 97 vCPU-minutes."]}}